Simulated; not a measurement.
{"formula": "CaCd3O4", "space_group": "Pm-3m", "property": "Bader charges", "method": {"name": "r²SCAN, with Bader's analysis of the density", "program": "our DFT code", "known_error": "In our tests on over 100 crystals, our DFT code's and VASP's mean charges of an element differed by 0.01 e in the median, and by about 0.3 e at most, in perchlorates, where our DFT code's match a calculation with all the electrons."}, "notes": ["Sites are numbered by element in the order of the structure's list, and are given only where an element's atoms differ by 0.05 e or more.", "A Bader charge is not an oxidation state: in a salt it's usually smaller, and in an alloy it also counts how the atoms share the space.", "Our own script averages the atoms' charges, and gives any maximum of the density on a bond between two like atoms of a non-metal or metalloid to those atoms.", "The remaining notes are on the crystal's structure and ground state.", "The gap of an oxide of Zn, Cd, In or tetravalent Sn in r²SCAN is often half the real one."], "structure": {"cell": {"a": 4.724}, "sites": [["Ca", "1a", 0, 0, 0], ["Cd", "3c", 0, 0.5, 0.5], ["O", "1b", 0.5, 0.5, 0.5], ["O", "3d", 0.5, 0, 0]], "relaxed_in": "r²SCAN", "starting_structure": "a calculated one from the Open Quantum Materials Database"}, "values": {"mean_charges_e": {"Ca": 1.56, "Cd": 1.23, "O": -1.31}, "charges_of_unlike_sites_e": {"O1": -1.25, "O2": -1.33}, "mean_basin_volumes_Å3": {"Ca": 11.0, "Cd": 14.2, "O": 12.9}}, "ground_state": {"method": "r²SCAN", "program": "our DFT code", "energy_above_hull_meV_per_atom": 1, "magnetic_order": "none"}, "run_times": {"this_property": ["Our DFT code, r²SCAN single point with Bader charges (8 atoms, 500 k-points): 9 s on 4 vCPUs (Intel Xeon)."]}}